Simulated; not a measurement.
{"formula": "C6H11NO4", "space_group": "C2", "property": "band gap", "method": {"name": "HSE06, without phonons or spin–orbit coupling, but for the values that name the coupling", "program": "dft", "known_error": "In our tests on crystals of molecules or rare-gas atoms, HSE06's gap was 2 to 4.6 eV narrower than our G₀W₀'s and 3.8 narrower than one measured band gap, though 0.3 above one edge of absorption."}, "notes": ["Coordinates of k are in the reciprocal axes of the conventional cell."], "structure": {"cell": {"a": 10.206, "b": 4.518, "c": 15.824, "beta": 102.1}, "sites": [["C", "4c", 0.051, 0, 0.2739], ["C", "4c", 0.0849, 0.1328, 0.7665], ["C", "4c", 0.1264, 0.1833, 0.3475], ["C", "4c", 0.1524, 0.9762, 0.8496], ["C", "4c", 0.1596, 0.7978, 0.5697], ["C", "4c", 0.2162, 0.6299, 0.1101], ["H", "4c", -0.0049, 0.806, 0.9011], ["H", "4c", 0.0099, 0.1787, 0.9087], ["H", "4c", 0.04, 0.7776, 0.2993], ["H", "4c", 0.0715, 0.3656, 0.7814], ["H", "4c", 0.0581, 0.727, 0.5696], ["H", "4c", 0.1148, -0.0226, 0.2269], ["H", "4c", 0.1205, -0.0432, 0.9757], ["H", "4c", 0.1715, 1.0352, 0.5815], ["H", "4c", 0.1517, 0.1268, 0.721], ["H", "4c", 0.1731, 0.7445, 0.8387], ["H", "4c", 0.1866, 0.7402, 0.5087], ["O", "4c", 0.0764, 0.3548, 0.3906], ["O", "4c", 0.1088, 0.5195, 0.1236], ["O", "4c", 0.2263, 0.863, 0.0689], ["O", "4c", 0.2416, 0.6338, 0.6397], ["N", "4c", 0.0632, -0.0161, 0.9131]], "relaxed_in": "r²SCAN+rVV10", "starting_structure": "a measured one from the Crystallography Open Database"}, "values": {"band_gap_eV": 6.42, "gap_type": "direct", "valence_top_at": "zone-boundary point k = (1, 0, −0.5)", "conduction_bottom_at": "zone-boundary point k = (1, 0, −0.5)", "least_direct_gap_eV": 6.42, "band_gap_with_spin_orbit_eV": 6.42}, "ground_state": {"method": "r²SCAN+rVV10", "program": "dft", "energy_above_hull_meV_per_atom": 137, "band_gap_eV": 5.11, "magnetic_order": "none"}, "notes_on_the_results": {"notes": ["The valence bands are as high at the zone-boundary point k = (1, 0, 0), to within 0.01 eV.", "Spin–orbit coupling doesn't change the gap in r²SCAN on this structure, and so is taken not to change HSE06's.", "The remaining notes are on the crystal's structure and ground state.", "Its volume ends 9% smaller and its cell's c ends 8% shorter than in the measured structure from which it began. The calculation leaves out thermal and zero-point expansion."]}, "run_times": {"this_property": ["HSE06 single point with band energies (44 atoms, 15 k-points, bands at 6 k-points): 44 s on 16 vCPUs (Intel Xeon).", "r²SCAN single point (44 atoms, 30 k-points): 17 s on 4 vCPUs (Intel Xeon).", "r²SCAN single point (44 atoms, 120 k-points): 25 s on 16 vCPUs (Intel Xeon).", "r²SCAN single point with band energies, 2 runs (44 atoms, 30 k-points): 10 s (bands at 30 k-points) and 19 s (bands at 64 k-points) on 16 vCPUs.", "r²SCAN+SOC single point with band energies (44 atoms, 30 k-points, with a search for the band edges over many further k-points): 2.3 min on 16 vCPUs (Intel Xeon).", "Together these used 64 vCPU-minutes.", "Of these, the runs added for a study of the band edges with spin–orbit coupling (methods run: r²SCAN, r²SCAN+SOC) used 52 vCPU-minutes.", "A calculation may also rest on runs that weren't added for it."]}}